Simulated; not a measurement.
{"property": "binding of a point defect to a dislocation", "host": "GaAs", "host_structure": "zinc-blende", "dislocation": "90° Shockley partial", "burgers_vector": "1/6⟨112⟩, 2.31 Å long", "line": "⟨110⟩", "glide_plane": "{111}", "core": "Ga core", "form": "glide set, with the double-period reconstruction", "defect": "Se in place of As", "series": ["Substitutes for As, and its vacancy, at the 90° Shockley partial (Ga core; double period) in GaAs, by defect", "Se in place of As at the dislocations of GaAs, by dislocation"], "definition": "The defect's energy in the perfect crystal less that at its best place found at the core, each over the same cell without it, so that a positive value means attraction. The defect is defined by the atoms added and removed, and may take any shape. The main value has the Fermi level at the middle of each method's own gap, and on each side the charge that HSE06 makes stable there, among those found. The cores' own bands keep their filling.", "cell": "A periodic cell of 576 atoms, 16.0 Å long along the line, has two straight dislocations of opposite sign, joined by a ribbon of intrinsic stacking fault. Each lies 20 Å from the nearest other, and the cell was strained to cancel its mean stress, except along the line. The two cores are chemically unlike, and can carry opposite charges, which shifts each one's electrostatic potential. One dislocation takes the defect.", "method": "Plane-wave PAW DFT in our DFT code, at 0 K, with no vibrations or spin–orbit coupling. Every run has a cutoff of 330 eV (the middle of its fade, and below the program's default for many elements), with our DFT code's larger frozen core for As, and Gaussian smearing of 0.01 eV. r²SCAN relaxed the structures, at its own lattice. The values in HSE06 and a dielectric-dependent r²SCAN hybrid (8.6% exact exchange, which is 1/ε∞ in r²SCAN) are single points on those. Each supercell's energy follows our DFT code's search for lower electronic states, magnetic ones included. The reference is a perfect supercell of 576 atoms with the same length along the line. Forces are under 0.02 eV/Å, at the k-point (¼, ¼, ¼). Charged cells have Kumagai and Oba's correction, with r²SCAN's static permittivity (a mean of 13.7), and the two cells are aligned by the potential at the atoms farthest from the cores. A charge counts only where our own test finds its carriers bound to the defect, and not spread through the cell or along a core. A carrier that only a hybrid's own relaxation would trap is missed.", "search": "At the core the learned potential PET-MAD made 64 relaxations, from unlike sites and from random leaps. At each charge of the main search another learned potential relaxed 44 starts. DFT relaxed 17 structures: the lowest of those and some sites picked for their strain or bonding, and at other charges its own lowest and some with a bond opened. The perfect crystal was searched likewise, with 3 in DFT.", "known_errors": "This kind of calculation missed its small check against measurements. In Si, r²SCAN binds neutral O 44% and neutral B 90% more strongly than measured, and neutral Au 53% more weakly, though measurements average over sites. A weaker check of sites, mostly against images of nitride alloys, passed with 9 of 10: in eight cases in GaN, AlN and diamond (four from one experiment) r²SCAN puts the solute on the observed side of the core, as its size alone would, and in GaN it picks the dislocation that gathers more Al, but not the one that gathers more Mg. Binding energies in other hosts, and the charge levels, are unchecked. In 15 repeats, a cell with 1.8 times the atoms changed r²SCAN's binding by 0.025 eV (3%) on average, and by up to 0.08 eV (20%) for a charged dopant in GaAs. In 5, a longer line changed it by 0.016 eV (1%) on average. In 29 random cases, two searches from different seeds, one twice as wide and neither with exchanges of atoms, gave main values within 0.05 eV in 25. For a vacancy and an interstitial in SiC they differed by 0.6 and 0.7 eV (19 and 66%). In 6 cases the energy at some charge differed by over 0.1 eV, so the other charges and the levels are less sure. On 67 bindings in 14 semiconductors, r²SCAN in VASP differed by 0.024 eV (2%) on average, and at most by 0.18 eV (43%), for Cu in InP. That leaves out five in which VASP ended in another spin state, and those in which it gave no value. In 58 tests of r²SCAN, PBEsol and RPBE on small cells, these settings gave forces within 0.5% of those at 600 eV with the default cores.", "doubts": ["A charged defect's binding here includes the electrostatic potential of a charged line, which depends on the distance to the other core, and in a real crystal on its screening."], "charge": {"at_the_core": 1, "in_the_perfect_crystal": 1}, "binding_energy_eV": {"r²SCAN": 0.55, "HSE06": 0.57, "dielectric-dependent r²SCAN hybrid": 0.57}, "agreement": "All find attraction. They span 0.02 eV, or 4% of their mean size.", "by_charge": {"+2": {"r²SCAN at the core": "4 Ga at 2.50–2.70 Å, 1.0 μB, but not stable while the clean core is neutral, so the core itself may hold these carriers", "r²SCAN in the perfect crystal": "not calculated"}, "+1": {"r²SCAN at the core": "4 Ga at 2.51–2.71 Å, 0.0 μB", "r²SCAN in the perfect crystal": "4 Ga at 2.56–2.57 Å, 0.0 μB", "binding_eV": {"r²SCAN": 0.55, "HSE06": 0.57}}, "0": {"r²SCAN at the core": "leaves electrons in a band", "r²SCAN in the perfect crystal": "leaves electrons in a band"}, "−1": {"r²SCAN at the core": "changes the other dislocation's bonds, probably by passing carriers to it", "r²SCAN in the perfect crystal": "leaves electrons in a band"}}, "charge_levels": {"about": "Transitions between the charges that count, in eV above the perfect crystal's valence edge, so with no shallow, hydrogen-like ones. HSE06 has only the charges that r²SCAN makes stable in or near its gap, at the core or in the crystal. The core's are given only within the window in which the clean core stays neutral, as judged by the clean array's bands and by opening a bond to trap two carriers. Here it's narrowed by a deeper trap, which separate runs found by relaxing a guest's charged form without the guest.", "r²SCAN": {"crystal's_gap": 0.96, "in_the_perfect_crystal": "none found", "window": [0.25, 0.82], "at_the_core": "none found", "binding_eV_with_the_Fermi_level_at_the_window's_ends": [0.55, 0.55]}, "HSE06": {"crystal's_gap": 1.36, "in_the_perfect_crystal": "none found", "window": [0.48, 1.19], "at_the_core": "none found", "binding_eV_with_the_Fermi_level_at_the_window's_ends": [0.57, 0.57]}}, "by_place": {"about": "r²SCAN's binding at each unlike place that it relaxed, with the charge +1 there and in the perfect crystal.", "columns": ["x from the core's middle (Å)", "y", "the clean site's volume (% over the crystal's)", "nearest atoms", "binding (eV)"], "rows": [[0.8, -0.4, 2.0, "4 Ga at 2.51–2.71 Å", 0.55], [-0.9, -0.4, 2.2, "4 Ga at 2.51–2.67 Å", 0.54], [-3.5, 3.0, -2.4, "4 Ga at 2.51–2.58 Å", 0.48], [3.3, 3.0, -3.4, "4 Ga at 2.48–2.56 Å", 0.47], [4.2, -0.4, -2.7, "4 Ga at 2.52–2.59 Å", 0.47], [-2.4, -3.5, 8.1, "4 Ga at 2.56–3.03 Å", 0.16], [-10.5, -10.2, 0.2, "4 Ga at 2.56–2.57 Å", -0.01, "between the dislocations"]]}, "structures_in_r²SCAN": {"about": "Of the main states. Atoms are given in Å from the guest, with z along the line, and at the core y normal to {111}. The crystal's nearest neighbours are 2.45 Å apart. A Löwdin charge depends on its basis, and suits only a comparison of the two places.", "clean_core": {"period_ang": 8.02, "in_8.02_ang_of_line": {"rings_of_3_4_5_or_7_atoms": {"5": 4, "7": 8}, "atoms_without_their_four_usual_neighbours": {"Ga bonded to 3 As and 1 Ga": 4}}, "shortest_and_longest_bonds_ang": {"Ga–As": [2.4, 2.6], "Ga–Ga": [2.47, 2.47]}, "least_and_greatest_bond_angle_deg": [92, 136]}, "at_the_core": {"ang_from_the_core's_middle": 0.8, "side": "level with its middle", "clean_site's_Voronoi_volume_percent_over_the_crystal's": 2.0, "clean_site's_neighbours": {"Ga": 4}, "electron's_potential_energy_at_the_clean_site_over_the_far_atoms'_eV": 0.49, "nearest_atoms": "4 Ga at 2.51–2.71 Å", "ang_off_its_site": 0.03, "host_atoms_that_moved_over_0.3_bonds": 0, "Lowdin_charge_e": -0.02, "moment_added_to_the_cell_muB": 0.0, "charge_correction_eV": 0.06, "atoms": ["Se 0.00 0.00 0.00", "Ga -1.52 0.97 1.74", "Ga 2.36 0.83 0.42", "Ga -0.63 -2.49 0.29", "Ga -0.10 1.06 -2.49", "As 0.45 -3.18 -1.78", "As 3.43 -0.03 -1.58", "As -0.81 3.31 -1.74", "Ga -3.73 0.97 0.62", "As 0.45 -3.19 2.39", "As 3.14 0.05 2.57", "As -0.83 3.29 2.27", "Ga 2.91 -2.45 -1.65", "As 2.51 3.29 0.32", "Ga 2.18 1.01 -3.40", "As -1.58 -0.03 4.03", "As -1.61 -0.02 -4.03"]}, "in_the_perfect_crystal": {"nearest_atoms": "4 Ga at 2.56–2.57 Å", "ang_off_its_site": 0.0, "host_atoms_that_moved_over_0.3_bonds": 0, "Lowdin_charge_e": 0.0, "moment_added_to_the_cell_muB": 0.0, "charge_correction_eV": 0.06, "atoms": ["Se 0.00 0.00 0.00", "Ga 2.42 0.86 0.00", "Ga -1.21 0.85 2.09", "Ga -1.21 0.86 -2.09", "Ga 0.00 -2.57 0.00", "As -1.15 3.29 2.00", "As -3.49 -0.01 -2.00", "As -3.49 -0.01 2.00", "As -1.15 3.29 -2.00", "As 3.47 -0.01 -2.02", "As -2.33 -3.27 0.00", "As 0.01 -0.01 -4.02", "As 0.01 -0.01 4.02", "As 3.47 -0.01 2.02", "As 2.31 3.29 0.00", "As 1.17 -3.27 2.02", "As 1.17 -3.27 -2.02"]}}, "run_times": ["r²SCAN relaxation of the host alone in the dipole's cell, with a search for lower electronic states, in our DFT code (576 atoms): 49 s on one H100.", "a search of a defect's sites and shapes, with the learned potential PET-MAD, 2 runs (576 atoms): 237 to 297 s each on 16 vCPUs (AMD EPYC, Intel Xeon).", "r²SCAN relaxation of the defect in the dipole's cell, with a search for lower electronic states, in our DFT code, 17 runs (576 atoms): 51 to 178 s each on one H100.", "relaxations with a learned potential, and not DFT, 7 runs (576 atoms): 4 to 12 s each on one shared H100.", "HSE06 single point of the defect in the dipole's cell, with a search for lower electronic states, in our DFT code, 2 runs (576 atoms): 125 to 235 s each on one H100.", "HSE06 single point of the host alone in the dipole's cell, with a search for lower electronic states, in our DFT code (576 atoms): 87 s on one H200.", "r²SCAN relaxation of carriers that the clean core traps, in the dipole's cell, with a search for lower electronic states, in our DFT code, 2 runs (576 atoms): 49 to 93 s each on one H200.", "HSE06 single point of carriers that the clean core traps, in the dipole's cell, with a search for lower electronic states, in our DFT code (576 atoms): 87 s on one H200.", "dielectric-dependent r²SCAN hybrid single point of the defect in the dipole's cell, with a search for lower electronic states, in our DFT code (576 atoms): 146 s on one H100.", "dielectric-dependent r²SCAN hybrid single point of the host alone in the dipole's cell, with a search for lower electronic states, in our DFT code (576 atoms): 120 s on one H200.", "r²SCAN relaxation of the host alone in the perfect supercell, with a search for lower electronic states, in our DFT code (576 atoms): 41 s on one H100.", "r²SCAN relaxation of the defect in the perfect supercell, with a search for lower electronic states, in our DFT code, 3 runs (576 atoms): 50 to 105 s each on one H100.", "HSE06 single point of the defect in the perfect supercell, with a search for lower electronic states, in our DFT code (576 atoms): 120 s on one H100.", "HSE06 single point of the host alone in the perfect supercell, with a search for lower electronic states, in our DFT code (576 atoms): 87 s on one H200.", "dielectric-dependent r²SCAN hybrid single point of the defect in the perfect supercell, with a search for lower electronic states, in our DFT code (576 atoms): 144 s on one H100.", "dielectric-dependent r²SCAN hybrid single point of the host alone in the perfect supercell, with a search for lower electronic states, in our DFT code (576 atoms): 114 s on one H200."]}